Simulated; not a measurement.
{"formula": "TlAlV2O8", "space_group": "C2/m", "property": "Bader charges", "method": {"name": "r²SCAN, with Bader's analysis of the density", "program": "our DFT code", "known_error": "In our tests on over 100 crystals, our DFT code's and VASP's mean charges of an element differed by 0.01 e in the median, and by about 0.3 e at most, in perchlorates, where our DFT code's match a calculation with all the electrons."}, "notes": ["Sites are numbered by element in the order of the structure's list, and are given only where an element's atoms differ by 0.05 e or more.", "A Bader charge is not an oxidation state: in a salt it's usually smaller, and in an alloy it also counts how the atoms share the space.", "Our own script averages the atoms' charges, and gives any maximum of the density on a bond between two like atoms of a non-metal or metalloid to those atoms.", "The values leave out spin–orbit coupling.", "The remaining notes are on the crystal's structure and ground state.", "In our tests on thirteen oxides of pentavalent V, the gap in r²SCAN was from 13% narrower than the measured one to 30% wider, and more often wider."], "values": {"mean_charges_e": {"Tl": 1.75, "Al": 2.6, "V": 2.28, "O": -1.11}, "charges_of_unlike_sites_e": {"O1": -1.08, "O2": -0.95, "O3": -1.21}, "mean_basin_volumes_Å3": {"Tl": 15.4, "Al": 3.2, "V": 7.6, "O": 14.6}}, "structure": {"cell": {"a": 8.366, "b": 5.608, "c": 6.435, "beta": 90.09}, "sites": [["Tl", "2a", 0, 0, 0], ["Al", "2c", 0, 0, 0.5], ["V", "4i", 0.3582, 0, 0.2691], ["O", "4i", 0.2213, 0, 0.4533], ["O", "4i", 0.2666, 0, 0.0393], ["O", "8j", 0.0254, 0.236, 0.7135]], "relaxed_in": "r²SCAN", "starting_structure": "a calculated one, made by putting other elements into a structure from the Materials Project or the Crystallography Open Database and relaxing it with the learned potential PET-OMat"}, "ground_state": {"method": "r²SCAN", "program": "our DFT code", "energy_above_hull_meV_per_atom": 0, "magnetic_order": "none"}, "run_times": {"this_property": ["Our DFT code, r²SCAN single point with Bader charges (12 atoms, 288 k-points): 41 s on 4 vCPUs (Intel Xeon)."]}}